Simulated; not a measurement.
{"material": "Pm-3m ScAl₃(100) on Fm-3m Ir₂P(100)", "family": "joints between two conductors", "design": {"substrate": "Ir2P", "film": "ScAl3", "fit": 1}, "method": "One abrupt interface between two stoichiometric slabs in vacuum, at 0 K, with the film strained to the substrate. Each crystal was relaxed beforehand in r²SCAN+rVV10 in VASP. The learned potential PET-MAD ranked its faces and endings, and with D3 chose the arrangement, and but for a ferromagnet set the film's thinning and inner displacements and each slab's far face, which DFT holds as they are. r²SCAN+rVV10 in our DFT code (PAW, 480 eV, dipole correction) relaxed up to 6 Å on each side of the interface, and the same atoms of each slab alone, for up to three pairs of endings. The values are those of the pair with the highest work of separation less what its two cuts cost in the potential.", "check_against_measurements": {"summary": "The works were compared with published values for 30 pairs. The 6 pairs of solid elements, whose values rest on estimated surface energies, were 0.27 J/m² off (root mean square), but the 24 of a metal on a carbide, nitride or boride, mostly measured as liquid drops and then raised by 28% (the median by which the solid metals' calculated surface energies exceed their liquids' measured surface tensions), were 1.3 J/m² too high on average, and their differences hardly beat predicting none (1.15 against 1.26 J/m²). The work functions of 41 faces, nearly all of elements, were 0.31 eV off, and 0.11 eV too low on average. Works between other compounds, and the distance, are unchecked. About a fifth of the library was added after this comparison: most of its magnets, ordered alloys and semimetals, every crystal of over 24 atoms, and those with Pr, Nd or a noble gas.", "properties": {"work of separation": {"bar": "missed, with an error in a change of 1.18 J/m², against a bar of 0.45 and 1.44 for predicting no change", "least_change_taken_as_resolved": "1.45 J/m²"}, "contact potential": {"bar": "missed, with an error in a change of 0.41 eV, against a bar of 0.30 and 0.82 for predicting no change", "least_change_taken_as_resolved": "0.45 eV"}}}, "known_limit": "Where a line on other endings gives only their values, their warnings weren't printed. Such an ending may have a field, charge in its bands, next to no gap or rearranged atoms, as about half of those in a test of junctions did.", "warnings": ["Nothing tests whether the two crystals would react, or whether this interface could be grown. Other faces, endings or oxygen contents can give very different values."], "substrate": {"formula": "Ir2P", "space_group": "Fm-3m", "lattice_lengths_A": [5.531, 5.531, 5.531], "face": "(100)", "cells_in_the_ending": 1, "outer_planes_before_relaxing": "Ir₂, P at 1.4 Å, Ir₂ at 2.8 Å", "bare_work_function_eV": 5.14}, "film": {"formula": "ScAl3", "space_group": "Pm-3m", "lattice_lengths_A": [4.079, 4.079, 4.079], "face": "(100)", "cells_in_the_ending": 1, "outer_planes_before_relaxing": "Al₂, ScAl at 2.0 Å", "bare_work_function_eV": 4.23}, "fit": "1 cell of ScAl₃(100) on 1 of Ir₂P(100), with [001] along [011], in 15.3 Å² and 27 atoms; the film is strained by −4.1% and −4.1% in the plane and +2.6% along its normal", "values": {"work_of_separation_J_per_m2": 6.62, "shortest_distance_across_A": 2.45, "contact_potential_eV": -0.91}, "standard_errors": {}, "definitions": {"work_of_separation_J_per_m2": "The energy to part the interface into two relaxed slabs, with the film still strained.", "shortest_distance_across_A": "The shortest distance between an atom of the substrate and one of the film.", "contact_potential_eV": "The film's work function less the substrate's, on the bare faces that join."}, "search": ["the learned potential PET-MAD, with D3's dispersion, relaxed 32 placings of 4 pairs of endings, and has a work of separation of 6.99 J/m² for this one", "Ir₂P ends, before relaxing and in one cell of its face, in Ir₂, P at 1.4 Å, Ir₂ at 2.8 Å", "ScAl₃ ends, before relaxing and in one cell of its face, in Al₂, ScAl at 2.0 Å"], "other_endings": ["in the same DFT with ScAl₃ ending in ScAl, Al₂ at 2.0 Å, which ranks 0.60 J/m² behind: contact potential −1.59 eV and work of separation 6.00 J/m²"], "bonding": "shortest distance across 2.45 Å (Al–Ir, the film's atom first); contacts within 1.17 times their covalent radii and 0.7 Å of both atoms' shortest: Al–Ir 52.3 per nm² at 2.45–2.66 Å", "structure": {"cell_A": [[3.911, 0.0, 0.0], [0.0, 3.911, 0.0], [0.0, 0.0, 38.4]], "symbols": "P Ir Ir P Ir Ir P Ir Ir P Ir Ir P Ir Ir Sc Al Al Al Sc Al Al Al Sc Al Al Al", "substrate_atoms": 15, "positions_from_the_learned_potential_A": [[1.96, 1.95, 6.97], [0.0, 1.95, 8.21], [1.96, 3.91, 8.21], [0.0, 3.91, 9.59], [1.96, 3.91, 10.98], [0.0, 1.96, 10.98], [1.96, 1.96, 12.35], [-0.0, 1.96, 13.73], [1.96, 3.91, 13.73], [3.91, 0.0, 15.1], [1.95, 3.91, 16.46], [0.0, 1.95, 16.5], [1.96, 1.95, 17.84], [3.91, 1.95, 19.32], [1.95, 3.91, 19.23], [3.9, 1.95, 31.43], [1.95, 3.9, 31.4], [1.95, 1.95, 29.36], [3.9, 3.9, 29.36], [3.91, 1.94, 27.25], [1.95, 3.9, 27.24], [1.95, 1.94, 25.17], [3.9, 3.9, 25.16], [3.9, 1.95, 23.1], [1.95, 3.9, 23.08], [1.95, 1.95, 20.95], [3.9, 3.91, 20.84]], "relaxed_positions_A": [[1.96, 1.95, 6.97], [0.0, 1.95, 8.21], [1.96, 3.91, 8.21], [0.0, 3.91, 9.59], [1.96, 3.91, 10.98], [0.0, 1.96, 10.98], [1.96, 1.96, 12.35], [0.0, 1.96, 13.73], [1.96, 3.91, 13.73], [3.91, -0.0, 15.1], [1.95, 3.91, 16.45], [-0.0, 1.95, 16.54], [1.95, 1.95, 17.84], [3.91, 1.95, 19.4], [1.95, 3.91, 19.19], [3.9, 1.95, 31.48], [1.95, 3.91, 31.45], [1.95, 1.95, 29.41], [3.9, 3.91, 29.41], [3.91, 1.95, 27.3], [1.95, 3.91, 27.29], [1.95, 1.95, 25.22], [3.91, 3.91, 25.21], [3.91, 1.95, 23.13], [1.95, 3.91, 23.06], [1.95, 1.95, 20.99], [3.91, 3.91, 20.88]], "largest_force_eV_per_A": 0.032}, "run_times": ["structure search with the learned potential PET-MAD and D3 (27 atoms): 89 s on 16 vCPUs (AMD EPYC).", "r²SCAN+rVV10 relaxation of a slab in our DFT code, 5 runs (12 to 27 atoms): 16 to 50 s each on 16 vCPUs (AMD EPYC, Intel Xeon).", "r²SCAN+rVV10 single point of a slab in our DFT code, 5 runs (12 to 27 atoms): 9 to 44 s each on 16 vCPUs (AMD EPYC, Intel Xeon)."]}